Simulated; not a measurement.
{"molecule": "HfF(NH3)", "what": "The cross section and rate for the ionisation of amminefluorohafnium by electrons, with its polarisability, in the gas", "formula": "H3FHfN", "ligands": {"NH3": "ammine"}, "about": "Each species is calculated as one molecule in vacuum, in its lowest form found. Molecules are chosen to fill series, and some have never been made.", "series": ["The ions of MF(NH3), in the gas", "The ions of HfFₙ(NH3), in the gas"], "method": {"structure": "The lowest form found of the neutral, a doublet, from starts that the learned potential OrbMol-v2 proposed. It was relaxed in ωB97X-D3(BJ), in PySCF.", "cross_section": "The binary-encounter-Bethe (BEB) model of Kim and Rudd (Phys. Rev. A 50, 3954), a formula with no fitted constant, on the binding and kinetic energies of Hartree–Fock orbitals from PySCF 2.15.1. Those are in def2-TZVP. The level with the largest share (79%) of the orbital that ωB97X-D3(BJ)'s ion lacks is moved to ωB97M-V's vertical ionisation energy, as is any that lies above that, and the others keep Hartree–Fock's energies, which are often too deep. The rates depend strongly on those levels, so they're rougher than the peak. It's the total over all the ions that a collision gives, but leaves out excitation followed by autoionisation. Orbitals of like energies are listed together. Atoms beyond Ne have that basis uncontracted, and SBKJC core potentials, after Huo and Kim (Chem. Phys. Lett. 319, 576). Ionisation from those cores is left out.", "on_G₀W₀'s_levels": "The same sum, on ωB97X-D3(BJ)'s orbitals in that basis, with their binding energies from PySCF's G₀W₀ (density-fitted, by analytic continuation), and with no level moved. Each estimates a band of the photoelectron spectrum, without spin–orbit coupling, though beyond about 20 eV a real band often breaks up into satellites. Levels that DFT puts deeper than 40 eV only keep DFT's energies, and are marked so. A level's make-up is Löwdin's, in the free atoms' orbitals. Each spin has levels of its own, which only roughly stand for the ion's multiplets.", "dipole_and_polarisability": "ωB97M-V without its VV10 term, in PySCF, with all electrons in x2c-TZVPPall and diffuse functions. The polarisability is the electronic part alone, from the dipole in small static fields."}, "checks_against_measurements": ["On 1 measured peak cross section of a transition metal's compound, BEB on Hartree–Fock's levels is off by 0.30 Å² (2.0%), but that is too few to judge. BEB on G₀W₀'s levels is off by 9.7%.", "The rates, and the cross sections away from the peak, aren't checked.", "On 23 measured first photoelectron bands of transition metals' compounds (mostly closed shells), G₀W₀ is off by a mean of 0.25 eV (2.6%) and at most 0.7 eV, which passes the limit of 5% that was set beforehand. Their deeper levels aren't checked.", "On 16 measured polarisabilities (of hydrides, halides, three metallocenes and OsO4), ωB97M-V is off by a mean of 0.31 Å³ (3.6%), which passes the limit of 6% that was set beforehand, as do its trends. It had no case like this one, so this counts as unchecked."], "doubts": ["Some of these results are doubtful; see the notes after them."], "vertical_ionisation_energy_eV": {"ωB97M-V": 5.88, "PBE0-D3(BJ)": 5.92, "r²SCAN-D4": 5.85, "B2GP-PLYP-D3(BJ)": 5.95, "CCSD(T)": 5.98}, "Hartree–Fock_orbitals_[binding_eV,kinetic_eV,electrons]": [[5.7, 12.4, 1, "moved to the ionisation energy"], [6.7, 15.0, 1], [7.0, 31.9, 1, "moved to the ionisation energy"], [15.0, 55.8, 2], [15.7, 79.2, 4], [16.9, 69.9, 2], [19.7, 36.0, 4], [33.7, 49.8, 2], [39.4, 99.4, 2], [43.1, 44.1, 2], [44.7, 43.3, 2], [45.2, 50.3, 2], [80.7, 33.1, 2], [425.5, 601.8, 2], [713.3, 1013.4, 2]], "BEB_cross_section_Å²": {"8 eV": 1.72, "10 eV": 3.28, "12 eV": 4.46, "15 eV": 5.68, "20 eV": 7.28, "30 eV": 9.31, "50 eV": 10.4, "70 eV": 10.4, "100 eV": 9.85, "200 eV": 7.66, "500 eV": 4.51, "1000 eV": 2.74}, "its_peak": {"eV": 59, "Å²": 10.5}, "BEB_rate_coefficient_for_Maxwellian_electrons_m³_per_s": {"kT = 2 eV": {"value": 3.7e-15, "with_the_methods'_highest_and_lowest_ionisation_energies": [3.4e-15, 3.7e-15]}, "kT = 3 eV": {"value": 1.3e-14, "with_the_methods'_highest_and_lowest_ionisation_energies": [1.3e-14, 1.3e-14]}, "kT = 5 eV": {"value": 4.2e-14, "with_the_methods'_highest_and_lowest_ionisation_energies": [4.1e-14, 4.2e-14]}, "kT = 10 eV": {"value": 1.2e-13, "with_the_methods'_highest_and_lowest_ionisation_energies": [1.2e-13, 1.2e-13]}}, "on_G₀W₀'s_levels": {"G₀W₀_levels_[binding_eV,kinetic_eV,electrons,make-up]": [[5.5, 32.4, 1, "97% Hf 5d"], [5.9, 14.1, 1, "72% Hf 6s, 23% Hf 5d"], [6.6, 15.4, 1, "71% Hf 6s, 25% Hf 5d"], [13.5, 77.3, 6, "81% F 2p"], [15.0, 54.7, 2, "51% N 2p, 32% F 2p"], [18.9, 36.7, 4, "66% N 2p, 31% H 1s"], [29.9, 50.6, 2, "60% N 2s, 34% H 1s"], [33.8, 106.2, 2, "85% F 2s"], [39.4, 43.8, 2, "100% Hf 5p"], [40.5, 44.1, 4, "96% Hf 5p", "DFT's"], [72.4, 33.6, 2, "99% Hf 5s", "DFT's"], [394.2, 601.4, 2, "100% N 1s", "DFT's"], [671.9, 1012.9, 2, "100% F 1s", "DFT's"]], "BEB_cross_section_Å²": {"8 eV": 1.9, "10 eV": 3.48, "12 eV": 4.67, "15 eV": 6.05, "20 eV": 7.96, "30 eV": 10.2, "50 eV": 11.5, "70 eV": 11.5, "100 eV": 10.9, "200 eV": 8.47, "500 eV": 4.97, "1000 eV": 3.02}, "its_peak": {"eV": 60, "Å²": 11.6}, "BEB_rate_coefficient_for_Maxwellian_electrons_m³_per_s": {"kT = 2 eV": 4e-15, "kT = 3 eV": 1.4e-14, "kT = 5 eV": 4.5e-14, "kT = 10 eV": 1.3e-13}, "agreement": "Its first level, at 5.51 eV, is 6% below ωB97M-V's vertical ionisation energy without its spin–orbit shift. Its peak is 10% above that on Hartree–Fock's levels, and its rate at kT = 3 eV is 8% above theirs."}, "in_ωB97M-V": {"dipole_moment_D": 6.97, "mean_polarisability_Å³": 16.7}, "atoms_in_ωB97X-D3(BJ)_Å": "Hf 0.000 0.000 0.000; F -0.744 -0.786 1.577; N 0.791 0.859 -2.053; H 0.291 0.440 -2.836; H 1.786 0.662 -2.166; H 0.660 1.870 -2.092", "notes_on_the_results": {"doubts": ["In ωB97M-V, HfF(NH3)⁺ at the neutral's structure is a mixture of spins (⟨S²⟩ is 0.34, against 0.00 for a pure singlet), and no energy is corrected for that."]}, "run_times": ["ωB97X-D3(BJ) relaxations of a neutral species, with its vibrations, and its single points in four functionals and with spin–orbit coupling, and its ions at that structure, its Hartree–Fock orbitals and its dipole in small fields, in PySCF (6 atoms): 1,141 s on 4 vCPUs (AMD EPYC).", "ωB97X-D3(BJ) single points of a neutral and its cation, with the neutral's Hartree–Fock orbitals and G0W0 levels, in PySCF (6 atoms): 24 s on 4 vCPUs (AMD EPYC)."]}